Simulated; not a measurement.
{"formula": "MnB4", "space_group": "Immm", "property": "magnetic ground state among collinear orders", "method": {"name": "r²SCAN", "program": "dft", "known_error": "On metals of V to Ni other than oxides and halides in our tests, it told rightly whether a magnet has a net moment or is an antiferromagnet in 82 of 96, made strong magnets' net moments 14% too large on average, and gave moments to 13 of 22 that have no magnetic order."}, "notes": ["The moments are spins alone, and a site's is that within a sphere whose radius is about 0.4 of its atom's shortest bond.", "A real form can lie above another if it is made at high pressure or temperature. DFT can also misrank two forms, as r²SCAN puts rutile above anatase, and hcp Co above bcc.", "r²SCAN can give a metal moments that are too large, or that the real one lacks, and can choose the wrong order."], "caution": "Some of these results are doubtful; see the notes after them.", "values": {"magnetic_order": "antiferromagnetic", "kind_of_order_is_decided_in_this_method": true, "net_moment_μB_per_formula_unit": 0.0, "site_moments_μB": {"Mn": [0.75, -0.75]}, "list_of_orders": [{"order": "the ground state's order (spins opposed in none of the Mn–Mn pairs at 2.95 Å, all at 3.83 Å and none at 5.35 Å)", "energy_meV_per_magnetic_atom": -19.6}, {"order": "spins opposed in none of the Mn–Mn pairs at 2.95 Å, 3/4 at 3.83 Å and half at 5.35 Å", "energy_meV_per_magnetic_atom": -14.1}, {"order": "spins opposed in none of the Mn–Mn pairs at 2.95 Å, half at 3.83 Å and all at 5.35 Å", "energy_meV_per_magnetic_atom": -11.0}, {"order": "spins opposed in none of the Mn–Mn pairs at 2.95 Å, half at 3.83 Å and none at 5.35 Å", "energy_meV_per_magnetic_atom": -10.7}, {"order": "parallel spins", "energy_meV_per_magnetic_atom": 0}, {"order": "spins opposed in all of the Mn–Mn pairs at 2.95 Å, half at 3.83 Å and all at 5.35 Å (0.4 μB on Mn)", "energy_meV_per_magnetic_atom": 136}]}, "structure": {"cell": {"a": 2.948, "b": 4.618, "c": 5.346}, "sites": [["Mn", "2a", 0, 0, 0], ["B", "8l", 0, 0.2033, 0.3406]], "relaxed_in": "r²SCAN", "starting_structure": "a calculated one from the Materials Project"}, "ground_state": {"method": "r²SCAN", "program": "dft", "energy_above_hull_meV_per_atom": 12}, "notes_on_the_results": {"notes": ["By their coarse meshes of k-points, the list's energies can be several meV off.", "The crystal lies 12 meV per atom above another structure of this formula, one from the Materials Project in space group Pnnm.", "Spins are parallel out to 2.95 Å, and opposed in all of the Mn–Mn pairs at 3.83 Å and in none at 4.62 Å. The spins form alternating (001) layers, 2.7 Å apart.", "This is the lowest state found from 15 collinear starts. The list's distances and energies, per Mn, are from rougher runs with fewer k-points, on the structure relaxed from parallel spins. With the full k-points, and relaxed only where that promised a gain, this state lies 18.9 meV per Mn below parallel spins. The list leaves out further states, from +48 up."]}}